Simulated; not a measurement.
{"formula": "Sr2CoTeO6", "space_group": "P2_1/c", "property": "vacancy", "of": {"defect": "O vacancy", "site": ["O", "4e", 0.2047, 0.0064, 0.261], "charge": 0}, "method": {"name": "r²SCAN+U (U = 2.3 eV on Co) supercell, relaxed in a fixed cell", "program": "dft", "known_error": ""}, "notes": ["It is in an antiferromagnetic supercell of 80 atoms that repeats every 11.2 Å.", "With a U, the energy of elemental O has a shift that is fitted to measured formation enthalpies.", "In the compound the chemical potential of O is at most its element's, and wherever it is lower, the vacancy costs less by as much.", "Only the neutral defect was calculated, though in a crystal with a gap a charged one may cost less.", "An element's sites are numbered in the order in which the structure lists them.", "The values leave out spin–orbit coupling.", "The remaining notes are on the crystal's structure and ground state.", "In our tests on oxides, the gap in r²SCAN with a U missed measured ones by 0.5 eV on average, and was about as often too wide as too narrow.", "r²SCAN+U can choose the wrong magnetic order, or give one to a crystal that really has none."], "structure": {"cell": {"a": 5.654, "b": 5.622, "c": 9.744, "beta": 125.37}, "sites": [["Sr", "4e", 0.2533, 0.0151, 0.7503], ["Co", "2a", 0, 0, 0], ["Te", "2d", 0.5, 0, 0.5], ["O", "4e", 0.2047, 0.0064, 0.261], ["O", "4e", 0.269, 0.7174, 0.0293], ["O", "4e", 0.3143, 0.2374, 0.0295]], "relaxed_in": "r²SCAN+U (U = 2.3 eV on Co)", "starting_structure": "a calculated one from the Materials Project"}, "values": {"formation_energy_with_its_atom_put_in_its_element_eV": 3.64, "element_as": "O₂'s fitted energy", "change_of_net_moment_muB": 0.0}, "ground_state": {"method": "r²SCAN+U", "program": "dft", "energy_above_hull_meV_per_atom": 0, "magnetic_order": "antiferromagnetic"}, "notes_on_the_results": {"notes": ["Of the sites that DFT relaxed, the cheapest is O1.", "Relaxing moves the nearest atoms: 1 Te by 0.15 Å inwards; 1 Co by 0.09 Å outwards.", "The crystal's gap in r²SCAN+U is 2.49 eV, and the vacancy leaves 2.0 electrons in it, about 0.6 eV above the valence band.", "Taken as a simple anion's, the vacancy frees two electrons. A U can hold them on single atoms, so relaxations were started with them on chosen atoms, and with none chosen. In the lowest, no single atom with a U takes up much of them. Of the three starts, one ended in that state. The start on 1 Co at 2.1 Å and 1 Co at 4.2 Å ended with them on no single atom with a U, 0.03 eV higher. The start with none chosen ended with them on no single atom with a U, 0.03 eV higher. Other placements may be lower.", "A learned potential (PET-OMat) gave DFT its first guesses, and found no other low minimum by pushing the atoms around this vacancy. Also relaxed: O2, at the same energy (its largest move is O's 0.20 Å and its highest filled level lies about 0.6 eV above the valence band); another O1, at the same energy (its largest move is O's 0.17 Å and its highest filled level lies about 0.6 eV above the valence band); another O2, at the same energy (its largest move is O's 0.19 Å and its highest filled level lies about 0.6 eV above the valence band); O3, 0.01 eV higher; another O3, 0.01 eV higher."]}, "run_times": {"this_property": ["The learned potential PET-OMat, relaxations of a supercell with a vacancy (79 atoms, 6 defect positions): 3.8 min on 16 vCPUs (AMD EPYC).", "r²SCAN+U relaxation in a fixed cell, 19 runs (9 k-points, spin-polarised): from 1.9 min (80 atoms, 5 steps) to 4.0 min (79 atoms, 7 steps) on 16 vCPUs (AMD EPYC), summing to 52 min.", "r²SCAN+U single point, 2 runs (40 atoms, spin-polarised): 48 s (18 k-points) and 96 s (32 k-points) on 4 vCPUs.", "r²SCAN+U single point, 6 runs (79 atoms, 16 k-points, spin-polarised): 88 s to 1.9 min each on 16 vCPUs (AMD EPYC), summing to 10 min.", "Together these used 18 vCPU-hours.", "Its runs, timed or not, include those on the perfect crystal, but not any shared ones behind its element's energy."]}}